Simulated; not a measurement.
{"formula": "Ga3AlSb4", "space_group": "P-43m", "property": "electronic permittivity and Born charges", "method": {"name": "HSE06 perturbation theory, with the ions held, on the structure from r²SCAN+rVV10", "program": "dft", "known_error": "In our tests of HSE06 on 19 crystals without moments, the electronic permittivity was typically 2% from the measured one, and at worst 35% too low."}, "notes": ["The indices and the reflectance, at normal incidence, hold well below the gap and above the vibrations, and the polarisability is by Clausius and Mossotti's relation.", "Tensors have x along a and y in the plane of a and b, and a Born tensor is that of the atom at its site's listed position, with a row for each direction of the field.", "The structure's stability wasn't tested in HSE06.", "The values leave out spin–orbit coupling.", "The remaining notes are on the crystal's structure and ground state.", "Without spin–orbit coupling, a narrow gap in r²SCAN+rVV10 of a compound of Sb, Te, Hg or Tl can be too wide as well as too narrow.", "With spin–orbit coupling a gap in r²SCAN+rVV10 is usually too narrow, so it needn't be nearer the real one than the gap without."], "caution": "Some of these results are doubtful; see the notes after them.", "values": {"electronic_permittivity": 12.7, "refractive_index": 3.56, "principal_refractive_indices": [3.557, 3.557, 3.557], "birefringence": 0.0, "reflectance_below_the_gap": 0.315, "electronic_polarisability_Å3_per_formula_unit": 43.5, "electronic_permittivity_tensor": [[12.7, 0, 0], [0, 12.7, 0], [0, 0, 12.7]], "born_charges_e": [{"site": "Ga", "mean": 1.87, "tensor": [[1.91, 0, 0], [0, 1.86, 0], [0, 0, 1.86]]}, {"site": "Al", "mean": 1.57}, {"site": "Sb", "mean": -1.8}]}, "structure": {"cell": {"a": 6.119}, "sites": [["Ga", "3c", 0, 0.5, 0.5], ["Al", "1a", 0, 0, 0], ["Sb", "4e", 0.2507, 0.2507, 0.2507]], "relaxed_in": "r²SCAN+rVV10", "starting_structure": "an ordered model of a disordered alloy, made by putting other elements into a structure from the Materials Project or the Crystallography Open Database and relaxing it with the learned potential PET-OMat"}, "ground_state": {"method": "r²SCAN+rVV10", "program": "dft", "energy_above_hull_meV_per_atom": 2, "magnetic_order": "none"}, "notes_on_the_results": {"notes": ["Where the gap without exact exchange is narrow or closed, as it is here, HSE06's electronic permittivity can be far off."]}, "run_times": {"this_property": ["HSE06 single point (8 atoms, 32 k-points): 11 s on 16 vCPUs (AMD EPYC).", "HSE06 DFPT permittivity and Born charges with their ground state (8 atoms, 32 k-points, 1,440-point non-uniform k-mesh for the field's response in a reduced basis, 2×2×2 k-mesh for the exact exchange in that response): 9.4 min on 32 vCPUs (AMD EPYC).", "Together these used 5.0 vCPU-hours."]}}